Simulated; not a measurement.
{"property": "formation energy and charge levels of a defect in a 2D semiconductor or insulator", "host": "monolayer MoS₂ (2H)", "formula": "MoS2", "defect": "an interstitial of C inside the layer", "symbol": "C_i", "series": ["Interstitials in monolayer MoS₂, with what is put in changing", "Monolayers with C as an interstitial, with the host changing", "C_i in monolayer MoS₂, with the biaxial strain changing"], "method": "Plane-wave PAW DFT in our DFT code, on a free-standing monolayer that repeats only in its plane, with no symmetry and no vibrations. r²SCAN+rVV10 made 111 rough relaxations in a cell of 48 sites at one k-point, from different sites, remade bonds, random moves and net spins, and from the lowest neutral shapes among 120 relaxations in the learned potential PET-MAD and in another. r²SCAN+rVV10 relaxed the lowest few at each charge in the main cell of 108 sites at Γ, and HSE06, which has no dispersion here, relaxed the lowest few of those, and each charge's shape at the next. r²SCAN+rVV10 also tried HSE06's lowest. rev-vdW-DF2 relaxed only r²SCAN+rVV10's lowest, or failing that HSE06's. Each of these three functionals has its own lattice, which is held. Forces were brought under 0.025 eV/Å. The charges from −2 to +2 were tried. The screened hybrid is a single point on HSE06's structure. It is r²SCAN with a share of exact exchange that follows the sheet's calculated screening, from 6% at short range to 100% at long range. Spin–orbit coupling is only in the values that name it, which are single points with any moment along the normal. Each listed charge's lowest state in the main cell was tested by our DFT code's search for lower electronic states. A charged cell is corrected to a lone defect by our own form of the dielectric-slab correction (after Komsa and others, Phys. Rev. X 4, 031044), with r²SCAN+rVV10's static polarisabilities and the far atoms' potentials. The large cell has 243 sites.", "lab_check_and_known_error": "This kind missed its lab check for levels, sites and ionisation energies, and passed it for the type of doping. The levels were measured by tunnelling in Mo and W dichalcogenides on substrates, while these sheets are free, and are themselves uncertain by 0.1 to 0.35 eV. With spin–orbit shifts added, HSE06's one-electron levels missed 21 measured depths by 0.30 eV on average (14% of the gap, against a mark of 10%), mostly by being shallower, and ordered 87% of clearly different pairs rightly. Its charge transition levels missed 12 by 0.29 eV (15%), the screened hybrid's by 0.27 (14%), and both ordered only 55% rightly. HSE06 had the measured type of doping in 24 of 26 cases, and the site, shape or spin in 10 of 14, some of them measured on thicker crystals, and two hosts' ionisation energies missed by 3% on average. Before doubtful measurements were set aside those were 25 of 29, 10 of 15 and, for three hosts, 6%. No formation energy was checked against a measurement. In r²SCAN+rVV10, and mostly in Mo and W dichalcogenides, a cell about twice as large moved formation energies and levels by 0.02 eV on average (under 1% of the mean energy or gap), though a shallow carrier's can move by 0.2. In that functional VASP repeated 49 formation energies to 0.02 eV on average (0.7% of their mean size), and 99 levels to under 0.01 eV (0.3% of the gap). In 59 cases from across this kind, a search with three times the starts found an HSE06 state that was over 0.1 eV lower (4% of a typical gap) at 10 of 195 charges, by up to 0.85 eV, though at none in a Mo or W dichalcogenide.", "definitions": "A defect counts as named while its guests stay near their sites and no other atom leaves its own by most of a bond. Other defects of the same atoms, such as swaps, weren't searched in full. Charge transition levels are thermodynamic, between the lowest shapes and spins found at each charge, and include the weakly screened energy of charging a sheet in vacuum. Of the band gaps, only the screened hybrid's and G₀W₀'s have that energy too, so a level just beyond another method's edge (a negative depth) can be inside a free sheet's gap. The screened hybrid's depths can be a few tenths of an eV too large, as its gap is mostly wider than G₀W₀'s and lacks spin–orbit coupling. A substrate or a dielectric would narrow the gap, and make donors and acceptors shallower. A carrier spreads over the cell if its mean weight on the outer half of the atoms is over 60% of that on all. A charge that is only such a carrier isn't counted, and a method that doesn't hold a charge has no value for its levels. A defect that is positive at mid-gap acts as a donor, and one that is negative as an acceptor, while a neutral one may still be a deep trap. There two charges are given where a level lies within 0.1 eV, and a neutral defect's spread carrier counts as given up. The screening length is 2π times the in-plane polarisability. One-electron levels are Kohn–Sham eigenvalues above that method's valence band, aligned by the far atoms with no charge correction. They're among the ten bands on either side of the last filled one, less those that spread over the cell. Without spin or spin–orbit coupling each holds two electrons. HSE06's solid reservoirs have r²SCAN+rVV10's cells, which are scaled to its own minimum unless they hold layers, chains or molecules. In a limit that is rich in one of the host's elements, the monolayer sets the other's, and no further compound is considered. A method in which the monolayer is unstable against its elements has no such limits. Heights count from the bent sheet, and nearest atoms are in Å from the defect's middle, with z along the normal. Moments are Hirshfeld's. A small v is a vacancy.", "notes": ["In HSE06 and r²SCAN+rVV10 neutral C_i is metastable, since the same atoms are lower as another defect, which is described at the end. No barrier between them was calculated, and no other neutral value is of that form.", "At the charge -1 the atoms ended as another defect than HSE06's, or didn't settle, in r²SCAN+rVV10, rev-vdW-DF2, r²SCAN+rVV10 with spin–orbit coupling and r²SCAN+rVV10 in the large cell, so those values are left out.", "In HSE06 the level to the charge -2 lies well inside the conduction band, and isn't listed.", "In HSE06 and the screened hybrid the charge +1 is stable over less than 0.15 eV, which is within the method's error."], "host_values": {"lattice_constants_Å": {"HSE06": [3.15], "r²SCAN+rVV10": [3.172], "rev-vdW-DF2": [3.17]}, "bonds_in_HSE06_Å": {"Mo–S": [2.39]}, "band_gap_eV": {"HSE06": 2.22, "screened hybrid": 2.75, "r²SCAN+rVV10": 1.77, "rev-vdW-DF2": 1.73, "r²SCAN+rVV10 with spin–orbit coupling": 1.73, "G₀W₀ from r²SCAN, on HSE06's structure": 2.49}, "valence_band_from_the_vacuum_eV": {"HSE06": -6.38, "screened hybrid": -6.66, "r²SCAN+rVV10": -6.16, "rev-vdW-DF2": -6.16, "r²SCAN+rVV10 with spin–orbit coupling": -6.12}, "static_screening_length_in_r²SCAN+rVV10_Å": 42.2, "formation_energy_eV_per_formula_unit": {"HSE06": -2.92, "r²SCAN+rVV10": -2.78, "rev-vdW-DF2": -2.68}}, "formation_energy_when_neutral_eV": {"caution": "Some of these results are doubtful; see the notes after them.", "from graphite": {"HSE06": 5.06, "r²SCAN+rVV10": 4.95, "rev-vdW-DF2": 4.7, "r²SCAN+rVV10 in the large cell": 4.97}, "notes_on_the_results": {"caution": ["At the charge 0 the same atoms were 1.6 eV lower as another defect, in HSE06, which isn't counted."]}}, "energy_released_as_the_free_neutral_atom_joins_the_sheet_eV": {"HSE06": 2.63, "r²SCAN+rVV10": 2.76, "rev-vdW-DF2": 3.11, "r²SCAN+rVV10 in the large cell": 2.74}, "states": [{"charge": 2, "method": "HSE06", "net_spin_μB": 0, "structure": "One C lies 1.10 Å from the sheet's middle plane, with 1 S at 1.59 Å and 3 Mo at 1.91 and 2.27 (×2) Å. Of the host's atoms, these have drawn apart: Mo–S from 2.39 to 3.49 Å.", "Bader_charges_e": ["C -1.16"], "charge_correction_eV": 3.11, "nearest_atoms": ["C 0.00 0.00 1.16", "S 0.96 -0.55 2.29", "Mo -1.26 0.73 -0.08", "Mo 0.47 -2.02 0.22", "Mo 1.98 0.60 0.22", "S 0.49 -0.28 -1.46", "S -2.80 -0.19 1.53", "S -1.23 2.52 1.53", "S 1.96 2.53 1.65", "S -1.21 -2.96 1.65", "Mo 0.40 3.41 0.04", "Mo -2.75 -2.05 0.04"], "next_states_found": [{"higher_by_eV": {"HSE06": 1.17}, "net_spin_μB": 2, "structure": "One C lies 1.19 Å from the sheet's middle plane, in a hollow, with 2 S at 1.73 Å and 3 Mo at 1.98 and 2.67 (×2) Å. Of the host's atoms, these have drawn apart: Mo–S from 2.39 to 3.07 Å and Mo–S from 2.39 to 3.08 Å."}]}, {"charge": 1, "method": "HSE06", "net_spin_μB": 1, "structure": "One C lies 1.20 Å from the sheet's middle plane, in a hollow, with 2 S at 1.73 Å and 3 Mo at 1.98 and 2.68 (×2) Å. Of the host's atoms, these have drawn apart: Mo–S from 2.39 to 3.08 Å (×2).", "largest_moments_μB": ["Mo 0.82"], "Bader_charges_e": ["C -0.77"], "charge_correction_eV": 0.78, "nearest_atoms": ["C 0.00 0.00 1.15", "S -0.66 1.46 1.81", "S 0.93 -1.30 1.81", "Mo -0.86 -0.49 -0.56", "S -2.32 -1.34 1.22", "Mo 2.41 -0.41 0.05", "Mo 0.85 2.29 0.05", "S 2.49 1.44 1.58", "S 0.96 -1.39 -1.68", "S -0.72 1.53 -1.68", "Mo -2.29 2.25 -0.01", "Mo 0.81 -3.11 -0.01"], "next_states_found": [{"higher_by_eV": {"HSE06": 0.05}, "net_spin_μB": 1, "structure": "One C lies 0.94 Å from the sheet's middle plane, bridging two atoms, with 2 S at 1.72 and 1.76 Å and 3 Mo at 2.00, 2.29 and 2.55 Å. Of the host's atoms, these have drawn apart: Mo–S from 2.39 to 3.19 Å."}]}, {"charge": 0, "method": "HSE06", "net_spin_μB": 0, "structure": "One C lies in the sheet's middle plane, in a hollow, with 3 Mo at 2.01 Å.", "Bader_charges_e": ["C -0.61"], "nearest_atoms": ["C 0.00 0.00 0.00", "Mo 1.74 -1.00 0.00", "Mo 0.00 2.01 0.00", "Mo -1.74 -1.01 0.00", "S -1.61 0.93 1.53", "S -1.61 0.93 -1.53", "S 0.00 -1.86 1.53", "S 0.00 -1.86 -1.54", "S 1.61 0.93 1.54", "S 1.61 0.93 -1.54", "Mo 3.18 1.84 0.00", "Mo 0.00 -3.67 0.00", "Mo -3.18 1.84 0.00"], "next_states_found": [{"higher_by_eV": {"HSE06": 0.69}, "net_spin_μB": 0, "structure": "One C lies 1.00 Å from the sheet's middle plane, bridging two atoms, with 2 S at 1.74 and 1.84 Å and 3 Mo at 2.03, 2.11 and 2.66 Å. Of the host's atoms, these have drawn apart: Mo–S from 2.39 to 3.19 Å."}, {"higher_by_eV": {"HSE06": 0.81}, "net_spin_μB": 0, "structure": "One C lies 1.20 Å from the sheet's middle plane, bridging two atoms, with 2 S at 1.73 Å and 3 Mo at 1.99 and 2.70 (×2) Å. Of the host's atoms, these have drawn apart: Mo–S from 2.39 to 3.12 Å (×2). The sheet bends by 0.1 Å across the cell."}]}, {"charge": -1, "method": "HSE06", "net_spin_μB": 1, "structure": "One C lies 1.31 Å from the sheet's middle plane, bridging two atoms, with 2 S at 1.71 and 1.85 Å and 2 Mo at 2.08 and 2.19 Å. Of the host's atoms, these have drawn apart: Mo–S from 2.39 to 3.04 Å, Mo–S from 2.39 to 3.29 Å and Mo–S from 2.39 to 3.30 Å.", "largest_moments_μB": ["Mo 0.72", "Mo 0.06"], "Bader_charges_e": ["C -0.73"], "charge_correction_eV": 0.76, "nearest_atoms": ["C 0.00 0.00 -1.38", "S -0.06 -1.36 -2.41", "S 0.98 1.53 -1.75", "Mo 1.45 0.13 0.10", "Mo -1.70 0.21 -0.02", "S -1.83 2.01 -1.54", "Mo -0.15 -2.68 -0.17", "S -0.17 -0.88 1.46", "S 2.98 -0.81 -1.49", "Mo -0.21 2.82 0.01", "S -3.25 -0.76 -1.58"], "next_states_found": [{"higher_by_eV": {"HSE06": 0.22}, "net_spin_μB": 1, "structure": "One C lies 1.15 Å from the sheet's middle plane, bridging two atoms, with 2 S at 1.72 and 1.75 Å and 2 Mo at 2.12 Å. Of the host's atoms, these have drawn apart: Mo–S from 2.39 to 2.95 Å and Mo–S from 2.39 to 3.25 Å. The sheet bends by 0.2 Å across the cell."}, {"higher_by_eV": {"HSE06": 0.36}, "net_spin_μB": 1, "structure": "One C lies 0.36 Å from the sheet's middle plane, in a hollow, with 1 S at 1.78 Å and 3 Mo at 2.02 (×2) and 2.09 Å."}]}], "lowest_neutral_shapes_of_the_search": [{"method": "r²SCAN+rVV10, roughly, in the small cell", "above_the_lowest_eV": 0.0, "net_spin_μB": 0, "structure": "One C lies in the sheet's middle plane, in a hollow, with 3 Mo at 2.02 Å."}, {"method": "r²SCAN+rVV10, roughly, in the small cell", "above_the_lowest_eV": 0.58, "net_spin_μB": 2, "structure": "One C lies 1.01 Å from the sheet's middle plane, bridging two atoms, with 2 S at 1.73 Å and 3 Mo at 2.06 and 2.53 (×2) Å. Of the host's atoms, these have drawn apart: Mo–S from 2.40 to 3.11 Å (×2)."}, {"method": "r²SCAN+rVV10, roughly, in the small cell", "above_the_lowest_eV": 0.74, "net_spin_μB": 0, "structure": "One C lies 0.98 Å from the sheet's middle plane, bridging two atoms, with 2 S at 1.75 and 1.86 Å and 3 Mo at 2.04, 2.11 and 2.63 Å. Of the host's atoms, these have drawn apart: Mo–S from 2.40 to 3.17 Å."}, {"method": "r²SCAN+rVV10, roughly, in the small cell", "above_the_lowest_eV": 0.78, "net_spin_μB": 0, "structure": "One C lies 1.20 Å from the sheet's middle plane, in a hollow, with 2 S at 1.75 Å and 3 Mo at 1.99 and 2.71 (×2) Å. Of the host's atoms, these have drawn apart: Mo–S from 2.40 to 3.14 Å (×2)."}], "the_same_neutral_atoms_as_another_defect": {"lower_by_eV": {"HSE06": 1.59, "r²SCAN+rVV10": 1.6}, "method": "HSE06", "net_spin_μB": 0, "structure": "One S lies 1.00 Å outwards and 0.63 Å sideways from a site of S, with 1 C at 1.65 Å and 1 Mo at 2.66 Å. From it, that site's other neighbours are 2 Mo at 3.42 Å. One C lies 0.41 Å inwards and 0.21 Å sideways from a site of S, with 1 S at 1.65 Å and 3 Mo at 2.09 (×2) and 2.22 Å."}, "run_times": ["r²SCAN+rVV10 single point in our DFT code (48 atoms): 16 s on 4 vCPUs (AMD EPYC).", "r²SCAN+rVV10 rough relaxations of the search, up to eight in turn, in our DFT code, 22 runs (49 atoms): 52 to 1,539 s each on 4 vCPUs (AMD EPYC, Intel Xeon).", "relaxations with a learned potential, and not DFT (49 atoms): 9 s on one shared H100.", "relaxations with the learned potential PET-MAD, and not DFT (49 atoms): 164 s on 16 vCPUs (AMD EPYC).", "r²SCAN+rVV10 single point in our DFT code, 7 runs (108 to 109 atoms): 25 to 98 s each on 16 vCPUs (AMD EPYC).", "r²SCAN+rVV10 relaxation in our DFT code, 16 runs (109 atoms): 51 to 370 s each on 16 vCPUs (AMD EPYC, Intel Xeon).", "HSE06 single point in our DFT code (108 atoms): 13 s on one H200.", "HSE06 relaxation in our DFT code, 7 runs (109 atoms): 13 to 20 s each on one H100.", "HSE06 relaxation in our DFT code, 7 runs (109 atoms): 12 to 22 s each on one H200.", "HSE06 relaxation in our DFT code, 5 runs (109 atoms): 135 to 584 s each on 16 vCPUs (AMD EPYC, Intel Xeon).", "r²SCAN+rVV10 search for a lower electronic state in our DFT code, 8 runs (109 atoms): 147 to 580 s each on 16 vCPUs (AMD EPYC, Intel Xeon).", "HSE06 search for a lower electronic state in our DFT code, 4 runs (109 atoms): 31 to 42 s each on one H200.", "screened hybrid single point in our DFT code (108 atoms): 22 s on one H200.", "screened hybrid single point with a search for a lower electronic state in our DFT code, 4 runs (109 atoms): 34 to 73 s each on one H100.", "rev-vdW-DF2 single point in our DFT code (108 atoms): 21 s on 16 vCPUs (AMD EPYC).", "rev-vdW-DF2 relaxation with a search for a lower electronic state in our DFT code, 5 runs (109 atoms): 57 to 261 s each on 16 vCPUs (AMD EPYC, Intel Xeon).", "r²SCAN+rVV10 spin–orbit single point in our DFT code (108 atoms): 10 s on one H200.", "r²SCAN+rVV10 spin–orbit single point with a search for a lower electronic state in our DFT code, 4 runs (109 atoms): 15 to 31 s each on one H100.", "r²SCAN+rVV10 single point in our DFT code (243 atoms): 14 s on one H200.", "r²SCAN+rVV10 relaxation in our DFT code, 4 runs (244 atoms): 13 to 23 s each on one H100.", "HSE06 search for a lower electronic state in our DFT code, 3 runs (109 atoms): 40 to 48 s each on one H100.", "r²SCAN+rVV10 relaxation in our DFT code (244 atoms): 25 s on one H200.", "screened hybrid single point with a search for a lower electronic state in our DFT code (109 atoms): 30 s on one H200.", "r²SCAN+rVV10 spin–orbit single point with a search for a lower electronic state in our DFT code (109 atoms): 15 s on one H200."]}